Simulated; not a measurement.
{"formula": "Hf3Mo2Pd", "space_group": "Cmmm", "property": "orbital make-up of the electronic states", "method": {"name": "r²SCAN, with Löwdin's projections of the states", "program": "our DFT code", "known_error": "In our tests on 61 crystals, our DFT code and VASP agreed within 0.05 eV on a centre and 1 point on a share nine times in ten, but another choice of orbitals often changes a share by 10 to 60% of itself, and typically moves a centre by 0.1 eV, or by 0.3 for an early metal's d and 0.7 for a metal's p."}, "notes": ["Our DFT code projects the states on free atoms' orbitals, made orthogonal by Löwdin's method, and our own script averages over energy, so counts and shares are approximate.", "A shell's centre is the mean energy of the middle 80% of its filled states, over all its element's atoms, and its marks are the means around their 10% and 90% points. Its count includes its share of the bonds, so a formally empty shell has one too.", "Energies are from the Fermi level, and states are counted down to −12 eV, or −17 for Hf 5d and Mo 4d. A shell may have gaps between its marks, so its centre is a mean and needn't be a level. Weight in a distant band can pull a mark far out, and the centre too.", "Densities of states are of both spins, and are converged to about 5%, except beside narrow peaks and in dips. Those at the Fermi level are averaged over about 0.1 eV, so beside a steep edge they take in its tail.", "The rest of the states lies in shells that aren't named, such as most elements' outer s, or in no orbital, as between the atoms. Most metals' empty p shells aren't projected on, so their neighbours' counts and shares take in part of that weight.", "These states are calculated without spin–orbit coupling, which would split Hf 5d."], "structure": {"cell": {"a": 4.744, "b": 13.812, "c": 3.302}, "sites": [["Hf", "2a", 0, 0, 0], ["Hf", "4i", 0, 0.3298, 0], ["Mo", "4j", 0, 0.1651, 0.5], ["Pd", "2c", 0.5, 0, 0.5]], "relaxed_in": "r²SCAN", "starting_structure": "a calculated one from the Alexandria database"}, "values": {"filled_shells": {"Hf 5d": {"electrons_per_atom": 2.9, "centre_eV": -1.91, "lower_mark_eV": -4.2, "upper_mark_eV": -0.4}, "Mo 4d": {"electrons_per_atom": 5.5, "centre_eV": -1.47, "lower_mark_eV": -3.3, "upper_mark_eV": -0.3}, "Pd 4d": {"electrons_per_atom": 9.1, "centre_eV": -3.85, "lower_mark_eV": -4.6, "upper_mark_eV": -2.3}}, "states_at_the_fermi_level_per_eV_per_atom": 1.01, "mean_states_per_eV_per_atom_in_ranges_from_the_fermi_level": {"−1.5 to 0 eV": 1.25, "−0.3 to 0 eV": 1.14, "0 to 0.3 eV": 0.74, "0 to 1.5 eV": 0.63}, "shares_at_the_fermi_level_percent": {"Mo 4d": 53, "Hf 5d": 31, "Pd 4d": 4, "the rest": 12}, "states_at_the_fermi_level_per_eV_per_atom_of_its_element": {"Hf 5d": 0.62, "Mo 4d": 1.61, "Pd 4d": 0.23}}, "ground_state": {"method": "r²SCAN", "program": "our DFT code", "energy_above_hull_meV_per_atom": 69, "magnetic_order": "none"}, "notes_on_the_results": {"notes": ["Within 1.5 eV of the Fermi level the density of states, per eV and atom and averaged over about 0.1 eV, is highest (1.51) at −0.50 eV. It stays above half of that from −2.98 to +0.13 eV, which reaches beyond those 1.5 eV. Within 1.5 eV of the Fermi level it is lowest (0.43) at +0.65 eV."]}, "run_times": {"this_property": ["Our DFT code, r²SCAN single point with density of states (6 atoms, 704 k-points, 4,500-point k-mesh for the density of states): 26 s on 16 vCPUs (AMD EPYC)."]}}